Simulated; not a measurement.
{"property": "hyperfine couplings of a paramagnetic defect, as ESR and ENDOR would see them", "host": "wurtzite GaN", "formula": "GaN", "defect": "B on a site of Ga next to Cd on a site of Ga", "symbol": "B_Ga–Cd_Ga", "charge": 0, "spin_S": "1/2", "method": "Every coupling is calculated by DFT, and not measured, in the plane-wave PAW program VASP 6.6.1 (a patched build), with the tensors as in Szász, Hornos, Marsman and Gali (Phys. Rev. B 88, 075202). Each is under its method's name: the screened hybrid HSE06; DD-PBE0, an unscreened hybrid with a share of 1/ε∞ = 0.184 of exact exchange (with ε∞ from r²SCAN in our DFT code); the meta-GGA r²SCAN; or the GGA PBEsol. With less exact exchange a trapped carrier tends to spread further. The cell has 156 sites, on r²SCAN's lattice from our DFT code, with the Γ point alone, a cutoff of 405 eV and the PAW files B, Cd_GW, Ga_d_GW and N. The starting structure and the spin came from an earlier search over sites, shapes and spins, in r²SCAN and HSE06 in our DFT code. HSE06 relaxed it at that spin, aiming at forces under 0.05 eV/Å. Each method was then made self-consistent at that one structure and spin, from HSE06's orbitals. To show the one k-point's error, which is probably smaller in the hybrids, PBEsol was also run on a 2×2×2 Monkhorst–Pack mesh. The contact term includes VASP's perturbative term for the core's polarisation at B and N, which VASP finds with a GGA's potential in every method. It leaves out the frozen core's polarisation at Cd and Ga. The calculation is scalar-relativistic, with no spin–orbit coupling, and so has no g shift and no orbital term. It has no vibrations either. Nuclear spins, moments and abundances are from EasySpin's table, after Stone (IAEA INDC(NDS)-0658 and 0650).", "lab_check": "For nuclei other than transition-metal guests' own, the method passed its check against 73 measured couplings of 45 centres: HSE06's median error in a coupling's size was 7%, with 65 within 30%. DD-PBE0's was 7%, r²SCAN's 10% and PBEsol's 19%. HSE06's median error in 16 measured quadrupole couplings' sizes was 8%, and 58 of 71 centres had the point group of their source's model. Signs weren't checked, and many of the measured values were read from abstracts or from others' tables. Another 8 measured centres have no finished calculation.", "known_error": "In tests in HSE06 on a few centres, the largest coupling of the atom with the most spin changed by up to 7% in a cell twice as large (5 centres, in SiC, AlN, Si₃N₄ and HfO₂), by up to 3% with a higher cutoff and finer grids (9 centres), and by under 1% when relaxed further (10). In the first two of those tests, weaker couplings changed by up to 11% and 6%. All of those were at the Γ point. For five more centres in smaller cells of InGaZnO₄, In₂O₃ and ZnO, three of them at a mean-value point, the higher cutoff and finer grids changed none by over 4%. In narrower gaps the spin reaches further, and the errors are larger: for Se⁺ in Si, in PBEsol, 512 sites on a mesh changed the nearest Si's coupling by about 20%, and a weaker one by over a factor of two. Each PAW file was tested on a few small radicals or free ions, against all-electron X2C in PySCF in the same functional, with the coupling's operator by our own code. Each isotope below has VASP's error in a for the worst test with s-like spin, and for the worst with pure p or d spin, whose a comes from polarisation alone, where there was such a test. Those errors are percentages of the all-electron HSE06 value, and a positive one lies on the side away from zero. With p or d spin, much of r²SCAN's and PBEsol's difference from HSE06 in a is this error in the core's treatment, so b and the atoms' spins compare the functionals more fairly. The field gradients weren't tested in that way. Quadrupole couplings of B, Zn, Ga, Ge and In may be somewhat off. Searching 61 defects again, with three times the random moves, found a lower state at 7 of their 183 stable charges (4%).", "definitions": "Couplings are for H = S·A·I, with the state's whole spin S, and include the sign of the isotope's magnetic moment. The isotropic part a is the contact term. The axial part b is half of the dipolar principal value of largest size, so an axial tensor has a + 2b along its axis and a − b across it. At g = 2, 28.0 MHz splits a line by 1 mT. Vzz is the electric field gradient's principal value of largest size, and η is |Vxx − Vyy|/|Vzz|. In the methods other than HSE06, b and Vzz are from the principal values whose axes lie nearest to HSE06's. An atom's spin is the net spin, in electrons, of all the space that is nearer to it than to any other atom, so a vacancy's is shared among its neighbours. The parts by angular momentum are those within its PAW sphere, which misses much of a diffuse orbital and can take in some of a neighbour's. Places are in Å from the defect's middle. They and the axes are in the Cartesian frame of the primitive cell below. A small v is a vacancy.", "structure_in_HSE06": {"in_words": "One B lies on a 4-fold site of Ga, with 4 N at 1.61 to 1.67 Å. One Cd lies on a 4-fold site of Ga, with 4 N at 2.14 to 2.35 Å. Those two atoms are 3.28 Å apart.", "atoms_as_element_x_y_z_spin": ["B -0.81 -1.42 0.01 -0.01", "Cd 0.81 1.42 -0.01 0.04", "N -1.00 0.05 -0.62 0.66", "N -2.17 -2.17 -0.56 0.09", "N 0.56 -2.15 -0.55 0.00", "N -0.79 -1.37 1.67 0.00", "N 2.54 0.39 -0.72 0.05", "N 0.79 3.45 -0.72 0.01", "N 0.79 1.40 2.14 0.05"]}, "spin_on_all_atoms_by_element": {"HSE06": {"B": -0.01, "Cd": 0.04, "Ga": -0.01, "N": 0.98}, "DD-PBE0": {"B": -0.01, "Cd": 0.04, "Ga": -0.01, "N": 0.98}, "r²SCAN": {"B": -0.01, "Cd": 0.04, "Ga": -0.01, "N": 0.99}, "PBEsol": {"B": 0.0, "Cd": 0.04, "Ga": 0.01, "N": 0.95}, "PBEsol on the mesh": {"B": 0.0, "Cd": 0.04, "Ga": 0.02, "N": 0.94}}, "isotopes": {"¹¹¹Cd": {"I": "1/2", "γ/2π_MHz/T": -9.069, "natural_abundance_percent": 12.8, "tests_on_radicals": {"with s-like spin": {"all_electron_a_in_HSE06_MHz": -3658, "VASP's_error_percent": {"HSE06": -2, "r²SCAN": -4, "PBEsol": 2}}, "VASP's_error_in_b_in_HSE06_percent": 3}}, "¹¹B": {"I": "3/2", "γ/2π_MHz/T": 13.663, "Q_barn": 0.04059, "natural_abundance_percent": 80.1, "tests_on_radicals": {"with s-like spin": {"all_electron_a_in_HSE06_MHz": 375, "VASP's_error_percent": {"HSE06": 1, "r²SCAN": 2, "PBEsol": 4}}, "with pure p spin": {"all_electron_a_in_HSE06_MHz": -22.0, "VASP's_error_percent": {"HSE06": 99, "r²SCAN": -81, "PBEsol": 5}}, "VASP's_error_in_b_in_HSE06_percent": 2}}, "⁶⁹Ga": {"I": "3/2", "γ/2π_MHz/T": 10.248, "Q_barn": 0.171, "natural_abundance_percent": 60.108, "tests_on_radicals": {"with s-like spin": {"all_electron_a_in_HSE06_MHz": 1783, "VASP's_error_percent": {"HSE06": -1, "r²SCAN": -3, "PBEsol": 0}}, "with pure p spin": {"all_electron_a_in_HSE06_MHz": -310, "VASP's_error_percent": {"HSE06": 22, "r²SCAN": 31, "PBEsol": 5}}, "VASP's_error_in_b_in_HSE06_percent": -2}}, "¹⁴N": {"I": "1", "γ/2π_MHz/T": 3.078, "Q_barn": 0.02044, "natural_abundance_percent": 99.632, "tests_on_radicals": {"with s-like spin": {"all_electron_a_in_HSE06_MHz": 127, "VASP's_error_percent": {"HSE06": 2, "r²SCAN": 13, "PBEsol": 5}}, "with pure p spin": {"all_electron_a_in_HSE06_MHz": 26.2, "VASP's_error_percent": {"HSE06": 6, "r²SCAN": 67, "PBEsol": 22}}, "VASP's_error_in_b_in_HSE06_percent": 3}}}, "about_the_shells": "No symmetry was imposed on the runs. The approximate point group has those of the crystal's operations that keep the nearby atoms within 0.07 Å (0.2 Å in a flexible network, if its bonds match), and the main spins and their couplings within 15%, in HSE06 or on a mesh if one was run. Spins and tensors are averaged over it, since the supercell and its k-point often have less symmetry than the defect. Where they split like nuclei by more than that, the group found is too low. A shell is the nuclei of one element that lie about as far from the defect's middle and whose principal values match within about 5% of the largest, by symmetry or by chance. Its values are their mean, and its place, neighbours and axis are those of one of them. Only the defect's own atoms, those with the most spin and the most strongly coupled are given, and none that lies nearly as close to the defect's image in the next cell. The values are for one frozen structure, whose spin can be gathered on fewer atoms than ESR finds. A real centre that hops or tunnels between like distortions shows their average, and one on another of the host's sites may differ.", "approximate_point_group": "C1", "shells": [{"nucleus": "¹¹¹Cd", "count": 1, "role": "the defect's own", "place_Å": "0.81 1.42 -0.01", "from_the_nearest_atom_with_the_most_spin_Å": 2.35, "neighbours": "4 N at 2.14 to 2.35 Å", "spin_on_each_atom": {"HSE06": 0.038, "DD-PBE0": 0.038, "r²SCAN": 0.036, "PBEsol": 0.038, "PBEsol on the mesh": 0.043}, "spin_in_its_sphere_in_HSE06": {"s": -0.014, "p": 0.022, "d": 0.032, "f": 0.002}, "isotropic_a_MHz": {"HSE06": 361, "DD-PBE0": 346, "r²SCAN": 324, "PBEsol": 166, "PBEsol on the mesh": 184}, "axial_b_MHz": {"HSE06": -40.2, "DD-PBE0": -39.0, "r²SCAN": -34.1, "PBEsol": -27.0, "PBEsol on the mesh": -30.2}, "principal_values_in_HSE06_MHz": [405, 398, 281], "axis_of_b_in_HSE06": "0.82 0.46 0.34"}, {"nucleus": "¹¹B", "count": 1, "role": "the defect's own", "place_Å": "-0.81 -1.42 0.01", "from_the_nearest_atom_with_the_most_spin_Å": 1.61, "neighbours": "4 N at 1.61 to 1.67 Å", "spin_on_each_atom": {"HSE06": -0.012, "DD-PBE0": -0.01, "r²SCAN": -0.012, "PBEsol": -0.003, "PBEsol on the mesh": -0.004}, "spin_in_its_sphere_in_HSE06": {"s": -0.004, "p": -0.012}, "isotropic_a_MHz": {"HSE06": -20.0, "DD-PBE0": -18.3, "r²SCAN": -20.3, "PBEsol": -10.2, "PBEsol on the mesh": -10.8}, "core's_part_of_a_in_HSE06_MHz": 1.76, "axial_b_MHz": {"HSE06": 2.05, "DD-PBE0": 1.87, "r²SCAN": 1.54, "PBEsol": 0.98, "PBEsol on the mesh": 1.11}, "principal_values_in_HSE06_MHz": [-22.7, -21.3, -15.9], "axis_of_b_in_HSE06": "-0.12 0.91 -0.39", "quadrupole_coupling_eQVzz/h_MHz": {"HSE06": -0.2, "DD-PBE0": -0.19, "r²SCAN": -0.21, "PBEsol": -0.23, "PBEsol on the mesh": -0.21}, "η_in_HSE06": 0.98}, {"nucleus": "⁶⁹Ga", "count": 1, "place_Å": "-2.40 1.36 0.03", "from_the_nearest_atom_with_the_most_spin_Å": 2.03, "neighbours": "4 N at 1.93 to 2.03 Å", "spin_on_each_atom": {"HSE06": -0.007, "DD-PBE0": -0.006, "r²SCAN": -0.006, "PBEsol": -0.001, "PBEsol on the mesh": -0.001}, "spin_in_its_sphere_in_HSE06": {"s": -0.005, "p": -0.009, "d": 0.007}, "isotropic_a_MHz": {"HSE06": -88.8, "DD-PBE0": -83.7, "r²SCAN": -85.1, "PBEsol": -56.3, "PBEsol on the mesh": -59.3}, "axial_b_MHz": {"HSE06": 0.97, "DD-PBE0": 1.23, "r²SCAN": 1.64, "PBEsol": 1.94, "PBEsol on the mesh": 1.96}, "principal_values_in_HSE06_MHz": [-90.5, -89.1, -86.9], "axis_of_b_in_HSE06": "0.90 0.34 0.27", "quadrupole_coupling_eQVzz/h_MHz": {"HSE06": 22.4, "DD-PBE0": 21.5, "r²SCAN": 19.5, "PBEsol": 16.7, "PBEsol on the mesh": 17.4}, "η_in_HSE06": 0.4}, {"nucleus": "¹⁴N", "count": 1, "role": "the one with the most spin in HSE06", "place_Å": "-1.00 0.05 -0.62", "neighbours": "1 B at 1.61 Å, 2 Ga at 2.03 to 2.04 Å and 1 Cd at 2.35 Å", "spin_on_each_atom": {"HSE06": 0.655, "DD-PBE0": 0.609, "r²SCAN": 0.541, "PBEsol": 0.363, "PBEsol on the mesh": 0.399}, "spin_in_its_sphere_in_HSE06": {"s": 0.018, "p": 0.439}, "isotropic_a_MHz": {"HSE06": 27.0, "DD-PBE0": 23.7, "r²SCAN": 39.7, "PBEsol": 12.6, "PBEsol on the mesh": 13.9}, "core's_part_of_a_in_HSE06_MHz": -32.3, "axial_b_MHz": {"HSE06": 31.4, "DD-PBE0": 29.4, "r²SCAN": 26.6, "PBEsol": 17.2, "PBEsol on the mesh": 18.9}, "principal_values_in_HSE06_MHz": [89.8, -4.78, -3.97], "axis_of_b_in_HSE06": "0.84 0.41 0.35", "quadrupole_coupling_eQVzz/h_MHz": {"HSE06": 3.94, "DD-PBE0": 3.59, "r²SCAN": 2.93, "PBEsol": 1.6, "PBEsol on the mesh": 1.88}, "η_in_HSE06": 0.33}, {"nucleus": "⁶⁹Ga", "count": 1, "place_Å": "-0.79 0.42 -2.61", "from_the_nearest_atom_with_the_most_spin_Å": 2.04, "neighbours": "4 N at 1.91 to 2.04 Å", "spin_on_each_atom": {"HSE06": -0.006, "DD-PBE0": -0.005, "r²SCAN": -0.006, "PBEsol": -0.001, "PBEsol on the mesh": -0.001}, "spin_in_its_sphere_in_HSE06": {"s": -0.004, "p": -0.009, "d": 0.007}, "isotropic_a_MHz": {"HSE06": -78.5, "DD-PBE0": -74.1, "r²SCAN": -76.0, "PBEsol": -49.6, "PBEsol on the mesh": -52.6}, "axial_b_MHz": {"HSE06": -1.73, "DD-PBE0": -1.61, "r²SCAN": -1.8, "PBEsol": -1.54, "PBEsol on the mesh": -1.52}, "principal_values_in_HSE06_MHz": [-81.9, -78.4, -75.1], "quadrupole_coupling_eQVzz/h_MHz": {"HSE06": 24.5, "DD-PBE0": 23.4, "r²SCAN": 21.2, "PBEsol": 17.7, "PBEsol on the mesh": 18.5}, "η_in_HSE06": 0.45}, {"nucleus": "¹⁴N", "count": 1, "place_Å": "-2.17 -2.17 -0.56", "from_the_nearest_atom_with_the_most_spin_Å": 2.51, "neighbours": "1 B at 1.65 Å and 3 Ga at 2.00 to 2.01 Å", "spin_on_each_atom": {"HSE06": 0.085, "DD-PBE0": 0.086, "r²SCAN": 0.084, "PBEsol": 0.065, "PBEsol on the mesh": 0.069}, "spin_in_its_sphere_in_HSE06": {"s": 0.006, "p": 0.062}, "isotropic_a_MHz": {"HSE06": 13.0, "DD-PBE0": 12.1, "r²SCAN": 13.6, "PBEsol": 8.21, "PBEsol on the mesh": 8.61}, "core's_part_of_a_in_HSE06_MHz": -4.46, "axial_b_MHz": {"HSE06": 4.56, "DD-PBE0": 4.62, "r²SCAN": 4.49, "PBEsol": 3.39, "PBEsol on the mesh": 3.54}, "principal_values_in_HSE06_MHz": [22.1, 8.44, 8.42], "axis_of_b_in_HSE06": "0.41 0.91 -0.09", "quadrupole_coupling_eQVzz/h_MHz": {"HSE06": 1.01, "DD-PBE0": 1.01, "r²SCAN": 0.98, "PBEsol": 0.84, "PBEsol on the mesh": 0.8}, "η_in_HSE06": 0.36}, {"nucleus": "⁶⁹Ga", "count": 1, "place_Å": "-2.33 -4.09 0.01", "from_the_nearest_atom_with_the_most_spin_Å": 4.39, "neighbours": "4 N at 1.93 to 2.00 Å", "spin_on_each_atom": {"HSE06": 0.01, "DD-PBE0": 0.01, "r²SCAN": 0.01, "PBEsol": 0.008, "PBEsol on the mesh": 0.009}, "spin_in_its_sphere_in_HSE06": {"s": 0.001, "p": 0.01, "d": 0.002}, "isotropic_a_MHz": {"PBEsol": 6.87, "PBEsol on the mesh": 11.5}, "axial_b_MHz": {"HSE06": 6.98, "DD-PBE0": 7.16, "r²SCAN": 6.8, "PBEsol": 5.29, "PBEsol on the mesh": 5.93}, "principal_values_in_HSE06_MHz": [19.9, -1.07, -0.99], "axis_of_b_in_HSE06": "0.02 0.95 -0.31", "quadrupole_coupling_eQVzz/h_MHz": {"HSE06": 11.0, "DD-PBE0": 10.9, "r²SCAN": 9.83, "PBEsol": 7.87, "PBEsol on the mesh": 8.71}, "η_in_HSE06": 0.66}, {"nucleus": "⁶⁹Ga", "count": 1, "place_Å": "-3.90 -1.34 0.00", "from_the_nearest_atom_with_the_most_spin_Å": 3.28, "neighbours": "4 N at 1.94 to 2.00 Å", "spin_on_each_atom": {"HSE06": -0.002, "DD-PBE0": -0.002, "r²SCAN": -0.002, "PBEsol": -0.001, "PBEsol on the mesh": -0.001}, "spin_in_its_sphere_in_HSE06": {"s": -0.001, "p": -0.001}, "isotropic_a_MHz": {"HSE06": -13.0, "DD-PBE0": -13.3, "r²SCAN": -16.3, "PBEsol": -13.5, "PBEsol on the mesh": -13.4}, "axial_b_MHz": {"HSE06": 0.52, "DD-PBE0": 0.48, "r²SCAN": 0.49, "PBEsol": 0.4, "PBEsol on the mesh": 0.35}, "principal_values_in_HSE06_MHz": [-13.8, -13.2, -12.0], "axis_of_b_in_HSE06": "0.77 0.60 -0.21", "quadrupole_coupling_eQVzz/h_MHz": {"HSE06": 7.28, "DD-PBE0": 7.2, "r²SCAN": 6.85, "PBEsol": 6.46, "PBEsol on the mesh": 6.53}, "η_in_HSE06": 0.73}], "agreement_between_methods": {"about": "Each is against HSE06. The overlap is 1 − Σ|s − s′|/Σ(|s| + |s′|) over all atoms, and is 1 where their spins are the same. The counts and the mean are over the shells above that have a principal value of 5 MHz or more in HSE06, and the mean is of the changes' sizes, in the principal value whose axis lies nearest to that of HSE06's largest.", "DD-PBE0": {"overlap_of_the_atoms'_spins": 0.96, "shells_with_the_same_sign_of_a": "8 of 8", "same_strongest_shell": true, "mean_change_in_the_largest_principal_value_percent": 6}, "r²SCAN": {"overlap_of_the_atoms'_spins": 0.89, "shells_with_the_same_sign_of_a": "8 of 8", "same_strongest_shell": true, "mean_change_in_the_largest_principal_value_percent": 8}, "PBEsol": {"overlap_of_the_atoms'_spins": 0.7, "shells_with_the_same_sign_of_a": "8 of 8", "same_strongest_shell": true, "mean_change_in_the_largest_principal_value_percent": 33}}, "host_crystal": {"space_group": "P6_3mc", "primitive_cell_Å": ["3.1839 0.0000 0.0000", "-1.5920 2.7574 0.0000", "0.0000 0.0000 5.1846"], "supercell_matrix": [[3, -1, 1], [-2, -3, 2], [1, -2, -2]], "nearest_image_Å": 12.6}, "run_times": ["a rough start in PBEsol or PBEsol+U, an HSE06 relaxation, and the couplings in HSE06 and then in the three other methods, and in PBEsol on a mesh, in VASP (156 atoms): 8,208 s on 32 vCPUs (AMD EPYC)."]}